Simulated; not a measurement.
{"reaction": "[Cu(H₂O)₆]²⁺ + C₅H₅N ⇌ [Cu(C₅H₅N)(H₂O)₄]²⁺ + 2 H₂O", "what": "Binding of C₅H₅N, to give Cu(II) with 1 × pyridine, at a net charge of +2", "ligand": {"name": "pyridine", "as_a_neutral_molecule": "C₅H₅N", "SMILES_without_its_movable_protons,_and_with_its_donors_numbered": "c1cccc[n:1]1"}, "about": "An equilibrium in water at 25 °C and infinite dilution, of the sort that decides what wet etches, cleans and polishes dissolve and keep in solution. A complex here has one central atom, and is given in its lowest form found, with whatever number of bound waters that has. Ions and ligands are crossed to fill series, so many of these species would really precipitate, polymerise or react further, or form too slowly to be seen, and none of that is considered.", "series": ["Binding of C₅H₅N, to give M(II) with 1 × pyridine, at a net charge of +2", "Binding of L, with a charge of 0, to give Cu(II) with 1 × L, at a net charge of +2", "Binding of C₅H₅N, to give Cu(II) with n × pyridine, at a net charge of +2"], "method": {"solvent": "There are two models of the water, both inside a continuum. The fuller one gives each solute 12 explicit outer waters, beyond any that are bound to its centre. The other has no outer waters. The continuum has no hydrogen bonds, and hydrates small or highly charged ions too weakly, so without outer waters a reaction that neutralises charge is often too favourable by many powers of ten.", "structures": "The learned potential OrbMol-v2, with a cheap continuum and corrections from DFT, searched the number of bound waters, the donors, the protons' places, the shape and the conformation. The lowest forms were then relaxed in B3LYP-D4 by PySCF, in C-PCM water with SMD's radii, with def2-SVP on H to F, def2-TZVP on heavier atoms (less the main groups' f functions), and diffuse functions on N, chalcogens and halogens. They were ranked by their free energy in ωB97M-V, the main method, less 8 kJ/mol for each bound water, which is our estimate of its gain from outer waters. The lowest was given outer waters, as were any close second and any likely form with one or two more bound waters, which may last only among outer ones. The lowest of those was then taken, by that method and the potential's vibrations, or by DFT's own where those were in doubt. It's used in every method. The model with no outer waters uses the form from which that cluster was begun, which needn't be its own lowest. Except under its clusters, a species is described below as it is with no outer waters.", "outer_waters": "The learned potential searched about 250 arrangements of the outer waters on that form, and B3LYP-D4 relaxed the whole of the likeliest cluster in which the solute keeps its protons and ligands. Its vibrations are from one-sided differences of DFT's forces, less the potential's estimate of their anharmonic error. A solute X has the chemical potential of X(H₂O)₁₂, less that of (H₂O)₁₂ at a twelfth of the liquid's concentration. One minimum so stands for the liquid's many arrangements. Bound waters may come off as it relaxes, which leaves more than 12 outer ones, and those further ones are subtracted at water's own chemical potential. The solute's conformation isn't searched again among the waters, so it may keep an inner hydrogen bond that they would really open. A free ligand, or an ion with only water's ligands, usually has the mean of two or three independent searches. Any CCSD(T) value with outer waters is ωB97M-V's, plus what CCSD(T) changes in the reaction without them, in which each proton is for this counted as H₃O⁺ less H₂O. There is none if a species has another form among the waters.", "free_energies": "All methods share the terms for nuclear motion: a rigid rotor with B3LYP-D4's unscaled harmonic vibrations, from differences of its forces, with Grimme's free-rotor entropy for modes under about 100 cm⁻¹. Small imaginary wavenumbers, which waters' nearly free turns often give, count as real. The terms include the spin's multiplicity and the symmetry number, which for a complex and its clusters is that of its donors on the nearest ideal polyhedron, halved if it's chiral and its ligand isn't. A linear complex has the whole molecule's, if that is larger. Other forms, conformers and orbital degeneracy aren't counted. Solutes are at 1 mol/L, and water is the pure liquid.", "energies": "Final energies are single points by PySCF, in the def2-TZVPD basis with density fitting, in SMD's continuum of water at 25 °C, with SMD18's radii for Br and I and at least 2 Å for each metal. Elements past Kr have def2's scalar-relativistic core potentials, and there is no other relativity, no spin–orbit coupling and no counterpoise correction. The second continuum is C-PCM, with 1.2 times the van der Waals radii (1.32 Å for H, and at least 2.4 Å for metals) and no surface tensions. The values in a vacuum are on the same structures. There most ions with two or more negative charges don't bind their last electrons, which only the basis holds in. Open shells are unrestricted. Several fillings of the centre's open shell were tried where its levels lie close.", "water": "With outer waters, a water molecule's chemical potential is the step from (H₂O)₁₂ to (H₂O)₁₃, by the means of about 16 searches of each. Without them, it's that of one molecule in the continuum, at 55.34 mol/L.", "properties": "Charges, spins and Wiberg's bond orders are of ωB97M-V's orbitals in SMD, in intrinsic atomic orbitals that are built on the free atoms' Hartree–Fock orbitals. The frontier levels are that calculation's too, where the lowest empty one is often a diffuse state, and the dipole is about the centre of mass.", "tests": "Of 464 species that were searched again with twice the starts, 13 came out over 14 kJ/mol lower with outer waters, which is 2.5 powers of ten in a constant, and 13 as much higher. The largest fall was 25 kJ/mol. Of 925 searches of outer waters on ions that had several, 1 ended over 25 kJ/mol above their middle one, or the lower of two. Such a stray is left out, but wouldn't be noticed in a complex with a ligand, which nearly always has only one. In 189 reactions with no outer waters, ωB97M-V/def2-QZVPPD was 2.9 kJ/mol from the main method on average (4.2% of their free energies' mean size). In 189 reactions with no outer waters, ωB97M-V by Psi4 was 0.9 kJ/mol from the main method on average (1.3% of their free energies' mean size).", "runs": "The runs below include those on rival forms, whose warnings needn't apply to the forms that are used."}, "results": [{"model": "with 12 outer waters", "equation": "[Cu(H₂O)₆]²⁺ + C₅H₅N ⇌ [Cu(C₅H₅N)(H₂O)₄]²⁺ + 2 H₂O", "known_error": "Against 553 binding constants that were measured, or follow from measured constants, ωB97M-V's values with 12 outer waters were 2.5 powers of ten off on average (50% of their mean size), with a mean error of +1.8. The other methods' average misses were: PBE0-D3(BJ) 3.3, r²SCAN-D4 2.9, CCSD(T) 2.5 (on 131). Between like-charged cases that differ only in the ion or the ligand, the 2741 changes were off by 67% of their measured mean size, and 92% of the 1754 of a power of ten or more had the right sign. Within one oxidation state, the 2708 changes were off by 67% of their measured mean size, and 92% of the 1736 of a power of ten or more had the right sign. The check of ωB97M-V, whose marks were 2 powers of ten, 50% and 85%, was missed. For the 270 with a ligand that we class, like this one, as binding by one donor, the mean error was +0.3, with a standard deviation of 1.9. For the 78 with this case's charges, the mean error was +2.4, with a standard deviation of 1.8. For the 59 with this ion, the mean error was +2.8, with a standard deviation of 2.0. Too few have this ligand to give an error for those.", "scatter": "Independent searches of one solute's outer waters scatter by about 6 kJ/mol, which here is a standard deviation of about 1.3 in the value.", "log₁₀ K of binding": {"ωB97M-V": 5.8, "PBE0-D3(BJ)": 7.5, "r²SCAN-D4": 7.0}, "agreement": "The 3 methods agree in sign, and span 1.7, or 29% of ωB97M-V's value. They share the structures and the model of the water, whose errors aren't in that spread."}, {"model": "with no outer waters", "equation": "[Cu(H₂O)₆]²⁺ + C₅H₅N ⇌ [Cu(C₅H₅N)(H₂O)₄]²⁺ + 2 H₂O", "known_error": "Against 553 binding constants that were measured, or follow from measured constants, ωB97M-V's values with no outer waters were 9.3 powers of ten off on average (185% of their mean size), with a mean error of +9.3. The other methods' average misses were: PBE0-D3(BJ) 10.0, r²SCAN-D4 10.1, LC-ωPBE-D3(BJ) 10.4, CCSD(T) 9.1 (on 188). Between like-charged cases that differ only in the ion or the ligand, the 2741 changes were off by 121% of their measured mean size, and 93% of the 1754 of a power of ten or more had the right sign. Within one oxidation state, the 2708 changes were off by 120% of their measured mean size, and 93% of the 1736 of a power of ten or more had the right sign. The check of ωB97M-V, whose marks were 2 powers of ten, 50% and 85%, was missed. For the 270 with a ligand that we class, like this one, as binding by one donor, the mean error was +6.9, with a standard deviation of 5.1. For the 78 with this case's charges, the mean error was +4.3, with a standard deviation of 3.5. For the 59 with this ion, the mean error was +9.6, with a standard deviation of 5.4. Too few have this ligand to give an error for those.", "log₁₀ K of binding": {"ωB97M-V": 4.3, "PBE0-D3(BJ)": 5.7, "r²SCAN-D4": 5.5, "LC-ωPBE-D3(BJ)": 7.2}, "agreement": "The 4 methods agree in sign, and span 2.9, or 67% of ωB97M-V's value. They share the structures and the model of the water, whose errors aren't in that spread.", "in_another_continuum": {"ωB97M-V in C-PCM": 3.9}}], "free_energy's_parts_kJ_per_mol": {"ωB97M-V energy in a vacuum": -57.4, "ωB97M-V SMD solvation": 43.5, "B3LYP-D4 nuclear motion, with spin and symmetry": -10.5, "total with no outer waters": -24.5, "ωB97M-V change to the model with outer waters": -8.9, "total with 12 outer waters": -33.4}, "species": [{"species": "[Cu(H₂O)₆]²⁺", "spin": "doublet", "spins_tried": ["doublet"], "ωB97M-V_⟨S²⟩": 0.751, "coordination_number": 6, "shape": "octahedral", "bonds_to_the_centre": [{"donor": "H₂O", "B3LYP-D4_lengths_Å": [2.022, 2.025, 2.027, 2.028, 2.302, 2.309], "ωB97M-V_bond_orders": [0.18, 0.18, 0.18, 0.18, 0.07, 0.07]}], "ωB97M-V_charges_e": {"Cu": 1.49, "H₂O, on average": 0.09}, "ωB97M-V_spin_on_the_centre": 0.81, "most_positive_proton": {"on": "O", "ωB97M-V_charge_e": 0.442, "B3LYP-D4_bond_length_Å": 0.973}, "ωB97M-V_levels_eV": {"highest filled": -11.1, "lowest empty": -1.126}, "ωB97M-V_dipole_D": 3.8, "ωB97M-V_SMD_solvation_energy_kJ_per_mol": -919.8, "B3LYP-D4_zero_point_energy_kJ_per_mol": 385.2, "B3LYP-D4_symmetric_stretch_of_the_bonds_to_the_centre_cm⁻¹": 373, "symmetry_number": 24, "searched": {"relaxations by the learned potential": 264, "constitutions ranked by DFT": 8, "forms that DFT began to relax": 6}, "other_forms": [{"form": "[Cu(H₂O)₅]²⁺", "spin": "doublet", "shape": "square pyramidal", "donors": {"H₂O": 5}, "free_energy_above_it_with_no_outer_waters_kJ_per_mol": {"ωB97M-V": 5.5, "PBE0-D3(BJ)": 2.9, "r²SCAN-D4": 5.8, "LC-ωPBE-D3(BJ)": -0.2}}, {"form": "[Cu(H₂O)₄]²⁺", "spin": "doublet", "shape": "square planar", "donors": {"H₂O": 4}, "free_energy_above_it_with_no_outer_waters_kJ_per_mol": {"ωB97M-V": 33.1, "PBE0-D3(BJ)": 29.0, "r²SCAN-D4": 35.6, "LC-ωPBE-D3(BJ)": 23.6}}], "its_clusters_with_outer_waters": [{"hydrogen_bonds_given_to_the_outer_waters": 12, "hydrogen_bonds_taken_from_them": 5, "ωB97M-V_charge_on_them_e": 0.58, "B3LYP-D4_bonds_to_the_centre_Å": {"H₂O": [2.018, 2.023, 2.03, 2.035, 2.403, 2.435]}, "ωB97M-V_chemical_potential_less_that_with_no_outer_waters_kJ_per_mol": -25.5}, {"hydrogen_bonds_given_to_the_outer_waters": 12, "hydrogen_bonds_taken_from_them": 4, "ωB97M-V_charge_on_them_e": 0.6, "B3LYP-D4_bonds_to_the_centre_Å": {"H₂O": [1.963, 1.994, 2.066, 2.082, 2.33, 2.508]}, "ωB97M-V_chemical_potential_less_that_with_no_outer_waters_kJ_per_mol": -27.8}, {"hydrogen_bonds_given_to_the_outer_waters": 12, "hydrogen_bonds_taken_from_them": 4, "ωB97M-V_charge_on_them_e": 0.62, "B3LYP-D4_bonds_to_the_centre_Å": {"H₂O": [2.004, 2.019, 2.022, 2.033, 2.425, 2.428]}, "ωB97M-V_chemical_potential_less_that_with_no_outer_waters_kJ_per_mol": -25.9}]}, {"species": "C₅H₅N", "spin": "singlet", "ωB97M-V_most_negative_donor's_charge_e": -0.41, "ωB97M-V_levels_eV": {"highest filled": -9.622, "lowest empty": 1.202}, "ωB97M-V_dipole_D": 3.32, "ωB97M-V_SMD_solvation_energy_kJ_per_mol": -19.4, "B3LYP-D4_zero_point_energy_kJ_per_mol": 232.2, "symmetry_number": 2, "searched": {"relaxations by the learned potential": 88, "constitutions ranked by DFT": 1, "forms that DFT began to relax": 1}, "its_clusters_with_outer_waters": [{"hydrogen_bonds_given_to_the_outer_waters": 0, "hydrogen_bonds_taken_from_them": 1, "ωB97M-V_charge_on_them_e": -0.12, "ωB97M-V_chemical_potential_less_that_with_no_outer_waters_kJ_per_mol": 17.3}, {"hydrogen_bonds_given_to_the_outer_waters": 0, "hydrogen_bonds_taken_from_them": 1, "ωB97M-V_charge_on_them_e": -0.11, "ωB97M-V_chemical_potential_less_that_with_no_outer_waters_kJ_per_mol": 18.2}, {"hydrogen_bonds_given_to_the_outer_waters": 0, "hydrogen_bonds_taken_from_them": 2, "ωB97M-V_charge_on_them_e": -0.12, "ωB97M-V_chemical_potential_less_that_with_no_outer_waters_kJ_per_mol": 18.0}]}, {"species": "[Cu(C₅H₅N)(H₂O)₄]²⁺", "spin": "doublet", "spins_tried": ["doublet"], "ωB97M-V_⟨S²⟩": 0.752, "coordination_number": 5, "shape": "square pyramidal", "opposite_each_other": ["H₂O and H₂O", "H₂O and ring N of C₅H₅N"], "bonds_to_the_centre": [{"donor": "ring N of C₅H₅N", "B3LYP-D4_lengths_Å": [1.977], "ωB97M-V_bond_orders": [0.28]}, {"donor": "H₂O", "B3LYP-D4_lengths_Å": [2.024, 2.033, 2.035, 2.235], "ωB97M-V_bond_orders": [0.17, 0.18, 0.17, 0.07]}], "ωB97M-V_charges_e": {"Cu": 1.44, "C₅H₅N": 0.19, "H₂O, on average": 0.09}, "ωB97M-V_spin_on_the_centre": 0.75, "most_positive_proton": {"on": "O", "ωB97M-V_charge_e": 0.444, "B3LYP-D4_bond_length_Å": 0.973}, "ωB97M-V_levels_eV": {"highest filled": -10.191, "lowest empty": -1.171}, "ωB97M-V_dipole_D": 7.37, "ωB97M-V_SMD_solvation_energy_kJ_per_mol": -834.1, "B3LYP-D4_zero_point_energy_kJ_per_mol": 498.4, "symmetry_number": 1, "searched": {"relaxations by the learned potential": 176, "constitutions ranked by DFT": 4, "forms that DFT began to relax": 9}, "other_forms": [{"form": "[Cu(C₅H₅N)(H₂O)₅]²⁺", "spin": "doublet", "shape": "octahedral", "donors": {"ring N of C₅H₅N": 1, "H₂O": 5}, "free_energy_above_it_with_no_outer_waters_kJ_per_mol": {"ωB97M-V": 0.7, "PBE0-D3(BJ)": 4.8, "r²SCAN-D4": 0.7, "LC-ωPBE-D3(BJ)": 7.8}}], "B3LYP-D4_harmonic_wavenumbers_cm⁻¹": "65i 34 51 65 70 82 103 114 116 126 174 187 199 211 218 242 308 370 380 382 401 444 464 480 485 520 656 660 662 674 686 705 778 887 975 1016 1044 1050 1055 1087 1097 1151 1222 1329 1373 1479 1512 1580 1585 1589 1591 1628 1660 3206 3216 3220 3227 3230 3730 3731 3734 3757 3802 3807 3808 3831", "B3LYP-D4_atoms_Å": "Cu 0.000 0.000 0.000; C -2.573 0.771 -1.096; C -3.788 1.445 -1.171; C -4.101 2.384 -0.184; C -3.187 2.617 0.846; C -1.991 1.907 0.857; N -1.699 1.005 -0.100; H -2.283 0.028 -1.841; H -4.472 1.232 -1.993; H -5.047 2.928 -0.218; H -3.391 3.340 1.637; H -1.246 2.056 1.640; O -0.976 -1.662 0.648; O 0.332 -0.536 -2.144; O 1.056 1.740 -0.023; O 1.748 -0.916 0.449; H -0.570 -2.499 0.364; H -1.915 -1.727 0.404; H -0.227 -1.268 -2.453; H 0.146 0.192 -2.759; H 1.991 1.619 -0.262; H 0.716 2.426 -0.621; H 1.706 -1.527 1.205; H 2.095 -1.442 -0.293", "forms_compared_with_outer_waters": {"about": "Each is from its own search, and as DFT left it. Their free energies are by ωB97M-V and the learned potential's vibrations, and are unsure by about 10 kJ/mol. ", "forms": [{"form": "[Cu(C₅H₅N)(H₂O)₄]²⁺", "spin": "doublet", "shape": "square pyramidal", "donors": {"ring N of C₅H₅N": 1, "H₂O": 4}, "free_energy_kJ_per_mol": 0}, {"form": "[Cu(C₅H₅N)(H₂O)₅]²⁺", "spin": "doublet", "shape": "octahedral", "donors": {"ring N of C₅H₅N": 1, "H₂O": 5}, "free_energy_kJ_per_mol": 7}]}, "its_clusters_with_outer_waters": [{"hydrogen_bonds_given_to_the_outer_waters": 8, "hydrogen_bonds_taken_from_them": 1, "ωB97M-V_charge_on_them_e": 0.55, "B3LYP-D4_bonds_to_the_centre_Å": {"ring N of C₅H₅N": [2.006], "H₂O": [2.003, 2.004, 2.017, 2.305]}, "ωB97M-V_chemical_potential_less_that_with_no_outer_waters_kJ_per_mol": -35.6}], "the_first_cluster's_B3LYP-D4_atoms_Å": "Cu 0.000 0.000 0.000; C -2.534 0.918 -1.138; C -3.656 1.722 -1.309; C -3.787 2.871 -0.526; C -2.789 3.175 0.402; C -1.693 2.323 0.513; N -1.575 1.219 -0.245; H -2.394 0.007 -1.720; H -4.410 1.445 -2.047; H -4.658 3.522 -0.637; H -2.850 4.060 1.038; H -0.888 2.522 1.221; O -1.200 -1.558 0.446; O 0.243 -0.559 -2.223; O 1.228 1.583 -0.029; O 1.528 -1.101 0.685; H -1.185 -2.200 -0.308; H -2.147 -1.355 0.660; H -0.208 -1.429 -2.295; H -0.228 0.074 -2.821; H 2.192 1.336 -0.107; H 1.058 2.168 -0.813; H 1.260 -1.989 1.042; H 2.234 -1.303 0.020; O 3.394 1.936 -3.044; H 3.178 1.012 -3.344; H 4.017 2.299 -3.692; O -0.731 -3.083 -1.747; H 0.133 -3.544 -1.601; H -1.307 -3.709 -2.210; O 2.621 -1.886 -5.902; H 1.938 -1.540 -6.498; H 2.425 -2.834 -5.834; O 1.055 -3.647 1.491; H 1.272 -3.978 0.588; H 0.111 -3.833 1.606; O 2.674 -0.623 -3.450; H 2.624 -1.081 -4.322; H 1.757 -0.625 -3.077; O 3.826 1.042 -0.437; H 3.844 1.427 -1.343; H 3.839 0.078 -0.591; O 5.994 -2.583 -0.719; H 6.579 -1.826 -0.554; H 6.402 -3.048 -1.466; O 0.994 2.989 -2.329; H 1.891 2.736 -2.668; H 0.971 3.958 -2.322; O 1.752 -4.039 -1.140; H 2.177 -4.810 -1.546; H 2.405 -3.296 -1.201; O -0.737 1.439 -3.795; H -0.155 2.096 -3.342; H -0.392 1.382 -4.699; O 3.399 -1.830 -1.146; H 4.346 -2.089 -1.034; H 3.289 -1.462 -2.058; O -3.705 -0.969 1.249; H -4.281 -0.543 0.594; H -4.214 -1.731 1.568"}], "run_times": ["a search by a learned potential (OrbMol-v2, with a cheap continuum), with single points by B3LYP-D4 in C-PCM water in PySCF, 3 runs (3 to 19 atoms): 18 to 197 s each on 8 vCPUs (AMD EPYC).", "relaxation of the likeliest forms by B3LYP-D4 in C-PCM water, in PySCF (19 atoms): 597 s on 8 vCPUs (AMD EPYC).", "a search by a learned potential (OrbMol-v2, with a cheap continuum), with single points and forces by B3LYP-D4 in C-PCM water in PySCF, 2 runs (19 to 27 atoms): 230 to 549 s each on 8 vCPUs (AMD EPYC, Intel Xeon).", "relaxation of the likeliest forms by B3LYP-D4 in C-PCM water, in PySCF, 2 runs (3 to 11 atoms): 17 to 36 s each on 4 vCPUs (AMD EPYC).", "vibrations by B3LYP-D4 in C-PCM water, in PySCF, 2 runs (3 to 11 atoms): 5 to 100 s each on 4 vCPUs (AMD EPYC, Intel Xeon).", "def2-TZVPD single points in PySCF, in four functionals in SMD water, and in ωB97M-V also in C-PCM and a vacuum, 10 runs (3 to 27 atoms): 11 to 2,213 s each on 4 vCPUs (AMD EPYC, Intel Xeon).", "vibrations by B3LYP-D4 in C-PCM water, in PySCF, 5 runs (13 to 27 atoms): 98 to 1,242 s each on 16 vCPUs (AMD EPYC, Intel Xeon).", "a search of outer waters by a learned potential (OrbMol-v2, with a cheap continuum), 8 runs (47 to 63 atoms): 677 to 1,628 s each on 32 vCPUs (AMD EPYC, Intel Xeon).", "relaxation with outer waters by B3LYP-D4 in C-PCM water, in PySCF, 6 runs (47 to 55 atoms): 765 to 1,534 s each on 16 vCPUs (AMD EPYC).", "vibrations with outer waters by B3LYP-D4 in C-PCM water, in PySCF, 16 runs (47 to 60 atoms): 1,413 to 3,388 s each on 32 vCPUs (AMD EPYC, Intel Xeon).", "def2-TZVPD single points in PySCF, in three functionals in SMD water, 6 runs (47 to 55 atoms): 808 to 1,498 s each on 16 vCPUs (AMD EPYC, Intel Xeon).", "relaxation of the likeliest forms by B3LYP-D4 in C-PCM water, in PySCF (27 atoms): 1,674 s on 16 vCPUs (AMD EPYC).", "relaxation with outer waters by B3LYP-D4 in C-PCM water, in PySCF, 2 runs (60 to 63 atoms): 1,298 to 1,520 s each on 32 vCPUs (AMD EPYC).", "def2-TZVPD single points in PySCF, in three functionals in SMD water, 2 runs (60 to 63 atoms): 1,284 to 1,978 s each on 32 vCPUs (AMD EPYC)."]}